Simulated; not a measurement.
{"material": "amorphous SiO₂/largely crystalline HfO₂ with an oxide layer of 75% Ac and 25% Pb", "family": "dipole layers between amorphous silica and largely crystalline hafnia", "design": {"dopant": "Pb", "codopant": "Ac", "share": 75}, "added_cations_1e14_per_cm2": {"Ac": 5.44, "Pb": 1.81}, "method": "Learned potentials made this structure. NEP89 quenched the two films, and PET-MAD relaxed them, and then, with every mass set to 25 u, melted the middle of the stack at 5000 K, held it at 3200 K for 4.5 ps, cooled it to 1400 K in 9 ps and then to 100 K, and relaxed it. r²SCAN at 500 eV (PAW, Γ point, dipole correction) then relaxed it for up to 12 steps, towards 0.12 eV/Å. Atoms tagged 0 stayed where the potentials put them, and those tagged 2 moved as one body. The undoped stacks' and crystalline oxides' values were calculated beforehand in the DFT code, with the same PAW files. A threshold shift is the vacuum step of a blank, which is the same stack with a layer of HfO₂, less this stack's.", "check_against_measurements": "This method missed its check: for six elements, differences between mean shifts were 0.32 V off, where 0.25 was allowed and predicting no change gives 0.44. That supports a large change's direction, and not its size. The other quantities are unchecked. No measured shift was compared for Ac. No measured shift was compared for Pb.", "limits": "There is no silicon channel, gate metal or fixed charge, and the layer was put at the interface by hand. The potentials have no explicit long-range electrostatics. PET-MAD's energies favour large dipoles more than r²SCAN's do, so it probably exaggerates differences between layers. The slab's free faces can set its gap. The melt's height is fixed by an assumed volume for each oxide, which the added thickness mostly repeats.", "note": "This is one small glass. Its step scatters from glass to glass by 0.6 to 1.2 V, depending on the layer, so only the mean of many is a prediction. A state's shares are as the DFT code divides it among the atoms, and another division would give other shares.", "zero_of_the_shifts": "The blank only adds HfO₂ to HfO₂, which should shift nothing, yet its vacuum step lies 0.26 ± 0.05 V from that of the stack with no layer, for an unknown cause. So the zero of these shifts is unsure by about that much, and those from the blank were mostly more negative than the measured ones.", "threshold_shift_of_all_cells_V": {"mean": -0.815, "standard_error": 0.072, "cells": 127, "mean_from_the_stack_with_no_layer": -0.549}, "r2SCAN": {"vacuum_step_hafnia_less_silica_eV": -0.379, "slab_gap_eV": 3.956, "highest_filled_state_shares": {"Si": 0.0, "O": 0.96, "Hf": 0.04, "Ac": 0.0, "Pb": 0.0}, "lowest_empty_state_shares": {"Si": 0.0, "O": 0.44, "Hf": 0.2, "Ac": 0.05, "Pb": 0.31}, "threshold_shift_V": -1.149, "largest_force_left_eV_per_angstrom": 0.114, "dopants": {"Ac": {"effective_coordination_number": 6.1, "oxygen_bond_angstrom": 2.564, "share_of_its_oxygens_on_Si": 0.28, "share_of_its_oxygens_on_Hf": 0.78}, "Pb": {"effective_coordination_number": 4.35, "oxygen_bond_angstrom": 2.533, "share_of_its_oxygens_on_Si": 0.36, "share_of_its_oxygens_on_Hf": 0.64}}, "Si_O_Si_bridges": 44, "oxygens_on_one_Si": 8, "O_O_bonds": 0}, "structure_from_the_learned_potentials": {"cell_angstrom": [10.5, 10.5, 30.0], "elements": "Si O O O O O O O O O Si O Si O O Si Si Si O O O O Si O O O O O Si O O Si O O O Si Si O O O O O O O O Si O Si O O Si Si Si O Si Si Si Si O O Si O O Si O O O Si O O Si O O O Hf Hf Hf O O Hf Hf O O O O Hf O O O Hf O O Hf O O O Hf O O Hf Hf Hf O Hf O O O O Hf O Hf O O O Hf Hf O O O O Hf O Hf O Hf O O O O Hf O O O O O O O Hf O O O O Hf Hf O O O O Ac Pb Ac O Ac O O O O O Ac Ac Ac Pb O", "tags": "1011111110001011000010010010010011111100010010001011111110001100110001112112111111112222111212121212212112212222211121222121221212221121112112221111111111111111111", "positions_angstrom": [[5.285, 4.615, 12.289], [1.604, 3.578, 8.709], [8.875, 1.59, 9.858], [0.238, 2.979, 10.908], [6.784, 8.888, 12.806], [8.493, 9.572, 9.884], [4.887, 0.112, 13.508], [5.552, 5.02, 10.729], [5.266, 9.81, 10.887], [5.848, 6.997, 9.072], [1.526, 3.075, 7.176], [8.261, 9.441, 5.445], [3.489, 2.391, 11.565], [1.726, 1.472, 7.111], [9.683, 7.586, 11.817], [9.642, 1.643, 13.889], [8.939, 3.014, 6.091], [4.393, 4.19, 7.118], [9.164, 0.213, 7.568], [5.529, 4.785, 6.06], [3.798, 1.375, 10.329], [5.599, 0.946, 6.274], [9.341, 0.075, 5.95], [8.394, 0.947, 14.634], [7.541, 5.536, 7.629], [2.897, 3.779, 6.512], [2.718, 3.732, 10.992], [0.413, 10.182, 5.688], [8.28, 0.438, 8.888], [1.821, 7.129, 12.334], [4.138, 5.215, 8.351], [7.196, 8.347, 6.077], [0.733, 5.488, 10.568], [8.467, 5.592, 14.878], [0.674, 0.43, 10.143], [10.155, 1.488, 10.84], [1.315, 9.572, 9.524], [3.948, 5.546, 12.802], [1.435, 9.415, 7.928], [3.192, 10.084, 6.04], [8.231, 4.339, 5.388], [2.603, 1.876, 12.82], [5.116, 2.912, 7.814], [6.744, 0.899, 8.603], [8.486, 6.922, 9.737], [7.1, 5.345, 6.07], [7.702, 2.66, 7.115], [7.386, 6.855, 8.573], [2.786, 9.469, 10.166], [7.171, 6.848, 5.389], [1.304, 3.981, 10.241], [4.773, 5.943, 9.644], [9.722, 4.788, 14.323], [6.318, 6.972, 15.118], [4.143, 10.334, 9.861], [9.29, 8.211, 10.288], [5.314, 9.413, 12.488], [1.708, 10.411, 6.672], [7.702, 8.119, 7.606], [9.097, 1.572, 5.299], [3.416, 6.939, 12.068], [4.166, 8.223, 12.668], [4.488, 10.1, 8.269], [6.295, 1.896, 7.412], [0.341, 8.325, 9.836], [6.471, 4.827, 13.303], [5.653, 8.899, 6.095], [4.717, 10.113, 6.66], [10.487, 3.394, 6.602], [10.454, 5.519, 13.084], [0.43, 6.445, 11.857], [3.63, 6.737, 10.471], [4.743, 5.917, 24.7], [3.891, 6.373, 20.345], [5.754, 7.869, 16.76], [6.182, 9.42, 23.174], [6.443, 4.843, 15.408], [6.521, 6.167, 20.869], [4.298, 3.462, 18.735], [3.098, 1.777, 17.975], [3.817, 5.422, 18.304], [5.372, 2.385, 21.012], [2.381, 4.593, 19.68], [1.641, 7.452, 18.624], [2.302, 5.919, 24.649], [0.932, 2.419, 23.169], [9.994, 9.418, 24.7], [5.067, 0.67, 22.883], [3.266, 1.662, 15.967], [8.555, 9.144, 17.766], [1.686, 8.037, 16.083], [10.316, 7.669, 22.886], [5.412, 7.724, 20.09], [5.068, 7.668, 22.887], [9.354, 3.28, 13.882], [10.318, 4.17, 22.884], [3.253, 3.307, 20.858], [2.302, 2.419, 24.642], [0.325, 4.814, 15.544], [8.848, 4.167, 24.278], [6.185, 2.418, 23.179], [0.401, 4.132, 19.705], [9.994, 5.918, 24.7], [2.792, 8.84, 17.455], [7.318, 3.252, 16.334], [5.068, 4.167, 22.886], [2.343, 0.666, 22.687], [10.15, 5.5, 18.425], [0.933, 5.919, 23.174], [2.302, 9.422, 24.647], [3.596, 4.166, 24.275], [7.553, 2.421, 24.656], [7.596, 4.164, 22.693], [6.879, 7.993, 18.575], [2.196, 7.6, 20.577], [0.693, 6.485, 16.962], [7.595, 0.674, 22.694], [1.018, 9.164, 21.073], [7.594, 7.668, 22.692], [4.743, 9.418, 24.698], [3.596, 0.667, 24.272], [2.512, 5.35, 16.856], [6.182, 5.917, 23.176], [1.143, 2.724, 21.083], [3.597, 7.667, 24.276], [7.552, 9.422, 24.647], [3.679, 9.075, 20.22], [2.346, 4.17, 22.688], [0.68, 6.045, 21.022], [8.847, 7.668, 24.276], [9.996, 2.417, 24.698], [10.316, 0.668, 22.882], [6.097, 9.431, 20.993], [9.551, 7.798, 16.733], [4.743, 2.416, 24.701], [1.21, 2.72, 18.253], [4.365, 9.248, 16.253], [4.76, 0.409, 20.379], [7.553, 5.92, 24.649], [4.299, 7.548, 18.199], [1.987, 0.051, 18.04], [2.345, 7.668, 22.692], [0.932, 9.419, 23.172], [8.848, 0.668, 24.277], [9.206, 9.073, 19.644], [9.298, 0.459, 17.755], [9.227, 3.022, 19.477], [0.495, 1.578, 14.8], [5.98, 1.139, 15.472], [2.451, 0.07, 14.247], [8.264, 8.067, 14.284], [4.897, 3.619, 15.148], [0.233, 0.579, 19.895], [4.909, 0.715, 18.452], [5.57, 5.619, 17.192], [7.15, 9.348, 16.257], [4.819, 3.048, 12.252], [3.019, 1.459, 20.124], [8.908, 7.072, 20.641], [9.548, 2.606, 16.878], [2.669, 3.701, 14.696], [6.796, 3.762, 19.761], [9.818, 1.049, 12.367]]}, "structure_after_r2SCAN": {"cell_angstrom": [10.5, 10.5, 30.0], "elements": "Si O O O O O O O O O Si O Si O O Si Si Si O O O O Si O O O O O Si O O Si O O O Si Si O O O O O O O O Si O Si O O Si Si Si O Si Si Si Si O O Si O O Si O O O Si O O Si O O O Hf Hf Hf O O Hf Hf O O O O Hf O O O Hf O O Hf O O O Hf O O Hf Hf Hf O Hf O O O O Hf O Hf O O O Hf Hf O O O O Hf O Hf O Hf O O O O Hf O O O O O O O Hf O O O O Hf Hf O O O O Ac Pb Ac O Ac O O O O O Ac Ac Ac Pb O", "tags": "1011111110001011000010010010010011111100010010001011111110001100110001112112111111112222111212121212212112212222211121222121221212221121112112221111111111111111111", "positions_angstrom": [[5.396, 4.464, 12.222], [1.604, 3.578, 8.709], [8.899, 1.593, 9.827], [0.271, 2.894, 10.936], [6.845, 8.509, 12.569], [8.506, 9.568, 9.87], [5.031, -0.173, 13.443], [5.635, 4.972, 10.675], [5.281, 9.668, 10.826], [5.848, 6.997, 9.072], [1.526, 3.075, 7.176], [8.261, 9.441, 5.445], [3.556, 2.271, 11.472], [1.726, 1.472, 7.111], [9.758, 7.58, 11.782], [9.732, 1.416, 13.76], [8.939, 3.014, 6.091], [4.393, 4.19, 7.118], [9.164, 0.213, 7.568], [5.529, 4.785, 6.06], [3.851, 1.308, 10.201], [5.599, 0.946, 6.274], [9.341, 0.075, 5.95], [8.515, 0.786, 14.593], [7.541, 5.536, 7.629], [2.897, 3.779, 6.512], [2.732, 3.625, 10.989], [0.413, 10.182, 5.688], [8.28, 0.438, 8.888], [1.841, 6.887, 12.414], [4.138, 5.215, 8.351], [7.196, 8.347, 6.077], [0.718, 5.397, 10.594], [8.498, 5.078, 15.003], [0.715, 0.426, 10.032], [10.184, 1.411, 10.794], [1.333, 9.533, 9.514], [4.061, 5.372, 12.773], [1.435, 9.415, 7.928], [3.192, 10.084, 6.04], [8.231, 4.339, 5.388], [2.735, 1.597, 12.676], [5.116, 2.912, 7.814], [6.744, 0.899, 8.603], [8.488, 6.92, 9.734], [7.1, 5.345, 6.07], [7.702, 2.66, 7.115], [7.386, 6.855, 8.573], [2.791, 9.396, 10.171], [7.171, 6.848, 5.389], [1.32, 3.905, 10.262], [4.802, 5.906, 9.648], [9.723, 4.461, 14.199], [6.259, 6.477, 14.987], [4.153, 10.248, 9.852], [9.305, 8.207, 10.282], [5.408, 9.153, 12.384], [1.708, 10.411, 6.672], [7.702, 8.119, 7.606], [9.097, 1.572, 5.299], [3.44, 6.736, 12.09], [4.175, 8.057, 12.628], [4.488, 10.1, 8.269], [6.295, 1.896, 7.412], [0.34, 8.297, 9.783], [6.624, 4.598, 13.198], [5.653, 8.899, 6.095], [4.717, 10.113, 6.66], [10.487, 3.394, 6.602], [10.178, 5.533, 13.062], [0.409, 6.354, 11.875], [3.613, 6.612, 10.48], [4.915, 5.297, 24.463], [4.024, 5.789, 20.101], [5.752, 7.45, 16.576], [6.354, 8.8, 22.936], [6.497, 4.376, 15.376], [6.685, 5.595, 20.614], [4.371, 2.874, 18.517], [3.169, 1.182, 17.804], [3.893, 4.867, 18.14], [5.539, 1.778, 20.778], [2.514, 4.003, 19.52], [1.658, 6.929, 18.423], [2.474, 5.299, 24.412], [1.104, 1.799, 22.931], [10.166, 8.799, 24.462], [5.239, 0.05, 22.645], [3.402, 1.165, 15.817], [8.582, 8.686, 17.549], [1.7, 7.44, 15.807], [10.488, 7.049, 22.648], [5.56, 7.144, 19.872], [5.24, 7.048, 22.649], [9.4, 3.036, 13.556], [10.49, 3.55, 22.647], [3.438, 2.696, 20.627], [2.474, 1.799, 24.404], [0.432, 4.42, 15.292], [9.02, 3.548, 24.04], [6.357, 1.799, 22.941], [0.544, 3.577, 19.584], [10.166, 5.298, 24.462], [2.786, 8.268, 17.163], [7.324, 2.823, 16.443], [5.239, 3.548, 22.648], [2.515, 0.047, 22.449], [10.235, 4.852, 18.22], [1.105, 5.3, 22.936], [2.474, 8.803, 24.409], [3.767, 3.546, 24.037], [7.724, 1.802, 24.418], [7.767, 3.544, 22.456], [6.913, 7.528, 18.342], [2.346, 7.073, 20.34], [0.702, 5.968, 16.788], [7.767, 0.054, 22.456], [1.09, 8.542, 20.845], [7.766, 7.049, 22.455], [4.914, 8.798, 24.46], [3.768, 0.047, 24.034], [2.562, 4.834, 16.722], [6.354, 5.298, 22.938], [1.309, 2.111, 20.871], [3.768, 7.047, 24.038], [7.724, 8.802, 24.409], [3.837, 8.49, 20.109], [2.517, 3.55, 22.45], [0.834, 5.431, 20.803], [9.019, 7.048, 24.039], [10.168, 1.797, 24.46], [10.488, 0.048, 22.644], [6.27, 8.834, 20.775], [9.598, 7.302, 16.596], [4.915, 1.796, 24.463], [1.336, 2.155, 18.086], [4.336, 8.76, 15.989], [4.936, -0.178, 20.158], [7.724, 5.3, 24.411], [4.284, 7.054, 17.976], [2.064, -0.532, 17.837], [2.517, 7.048, 22.454], [1.104, 8.799, 22.935], [9.02, 0.048, 24.039], [9.245, 8.591, 19.413], [9.319, 0.001, 17.54], [9.349, 2.459, 19.391], [0.6, 1.438, 14.636], [6.088, 0.767, 15.518], [2.74, -0.331, 14.056], [8.229, 7.477, 14.102], [5.042, 3.138, 14.95], [0.278, 0.045, 19.678], [5.074, 0.121, 18.226], [5.664, 5.134, 17.125], [7.176, 8.869, 16.035], [4.907, 2.917, 12.083], [3.184, 0.844, 19.918], [9.1, 6.557, 20.378], [9.64, 2.206, 16.737], [2.712, 3.25, 14.63], [6.986, 3.201, 19.399], [9.869, 0.793, 12.249]]}, "run_times": ["melt and quench of 2 cells with the learned potential PET-MAD, 64 runs (163 atoms): 2,033 to 6,212 s each on 4 vCPUs (AMD EPYC, Intel Xeon).", "r²SCAN relaxation, 128 runs (163 atoms): 341 to 1,994 s each on 16 vCPUs (AMD EPYC, Intel Xeon).", "HSE06 single point, 4 runs (163 atoms): 802 to 1,280 s each on 16 vCPUs (AMD EPYC, Intel Xeon)."]}